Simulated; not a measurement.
{"formula": "Sr3Bi2F", "space_group": "Pnma", "property": "orbital make-up of the electronic states", "method": {"name": "r²SCAN+rVV10, with Löwdin's projections of the states", "program": "our DFT code", "known_error": "In our tests on 61 crystals, our DFT code and VASP agreed within 0.05 eV on a centre and 1 point on a share nine times in ten, but another choice of orbitals often changes a share by 10 to 60% of itself, and typically moves a centre by 0.1 eV, or by 0.3 for an early metal's d and 0.7 for a metal's p."}, "notes": ["Our DFT code projects the states on free atoms' orbitals, made orthogonal by Löwdin's method, and our own script averages over energy, so counts and shares are approximate.", "A shell's centre is the mean energy of the middle 80% of its filled states, over all its element's atoms, and its marks are the means around their 10% and 90% points. Its count includes its share of the bonds, so a formally empty shell has one too.", "What a shell has below the lowest energy that is counted, as in the 2s bands of N, O and F, is left out, so its count can be short.", "Energies are from the Fermi level, and states are counted down to −12 eV, or −17 for Bi 6s. A shell may have gaps between its marks, so its centre is a mean and needn't be a level. Weight in a distant band can pull a mark far out, and the centre too.", "Densities of states are of both spins, and are converged to about 5%, except beside narrow peaks and in dips. Those at the Fermi level are averaged over about 0.1 eV, so beside a steep edge they take in its tail.", "The rest of the states lies in shells that aren't named, such as most elements' outer s, or in no orbital, as between the atoms. Most metals' empty p shells aren't projected on, so their neighbours' counts and shares take in part of that weight.", "The empty d shell of Sr is projected on for the shares, and not for the counts.", "The d shell of Sr is wide enough to take in part of the neighbours' states, so its weight at the Fermi level can be too high.", "These states are calculated without spin–orbit coupling, which would split Bi 6p."], "structure": {"cell": {"a": 9.782, "b": 4.237, "c": 18.837}, "sites": [["Sr", "4c", 0.0228, 0.25, 0.1049], ["Sr", "4c", 0.1225, 0.25, 0.5802], ["Sr", "4c", 0.3127, 0.25, 0.7726], ["Bi", "4c", 0.2473, 0.25, 0.9546], ["Bi", "4c", 0.4259, 0.25, 0.219], ["F", "4c", 0.3589, 0.25, 0.6356]], "relaxed_in": "r²SCAN+rVV10", "starting_structure": "a calculated one from the Alexandria database"}, "values": {"filled_shells": {"Bi 6s": {"electrons_per_atom": 1.8, "centre_eV": -9.97, "lower_mark_eV": -10.2, "upper_mark_eV": -9.7}, "Bi 6p": {"electrons_per_atom": 4.7, "centre_eV": -1.29, "lower_mark_eV": -2.2, "upper_mark_eV": -0.6}, "F 2p": {"electrons_per_atom": 5.8, "centre_eV": -6.41, "lower_mark_eV": -6.5, "upper_mark_eV": -6.3}}, "states_at_the_fermi_level_per_eV_per_atom": 0.21, "mean_states_per_eV_per_atom_in_ranges_from_the_fermi_level": {"−1.5 to 0 eV": 0.76, "−0.3 to 0 eV": 0.21, "0 to 0.3 eV": 0.22, "0 to 1.5 eV": 0.11}, "shares_at_the_fermi_level_percent": {"Bi 6p": 71, "Sr 4d": 26, "Bi 6s": 1, "the rest": 3}, "states_at_the_fermi_level_per_eV_per_atom_of_its_element": {"Sr 4d": 0.11, "Bi 6s": 0.005, "Bi 6p": 0.44, "F 2p": 0.003}}, "ground_state": {"method": "r²SCAN+rVV10", "program": "our DFT code", "energy_above_hull_meV_per_atom": 47, "magnetic_order": "none"}, "notes_on_the_results": {"notes": ["Within 1.5 eV of the Fermi level the density of states, per eV and atom and averaged over about 0.1 eV, is highest (1.31) at −0.90 eV. It stays above half of that from −1.48 to −0.58 eV. Within 1.5 eV of the Fermi level it is lowest (0.001) at +1.30 eV.", "The remaining notes are on the crystal's structure and ground state.", "Spin–orbit coupling takes the ground state's density of states at the Fermi level from 0.21 to 0.25 per eV per atom."]}, "run_times": {"this_property": ["Our DFT code, r²SCAN+rVV10 single point with density of states, 2 runs (24 atoms, 108 k-points, 448-point k-mesh for the density of states): 1.8 to 2.5 min each on 16 vCPUs.", "Of these, the runs added for the analysis of the shells (methods run: r²SCAN+rVV10) used 40 vCPU-minutes.", "Of these, the runs added for the analysis of the Fermi level (methods run: r²SCAN+rVV10) used 29 vCPU-minutes.", "A calculation may also rest on runs that weren't added for it."]}}